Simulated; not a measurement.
{"formula": "C3H6O2", "space_group": "Pnma", "property": "relaxed structure and formation energy", "method": {"name": "r²SCAN+rVV10", "program": "dft", "known_error": "On molecular and organic crystals with hydrogen in our tests, none with a Hubbard U, it put 14 formation energies 0.1 eV per atom below their measured enthalpies, and made volumes 5% too small, on average. Its competing phases and elements may have used any of our builds. Put on one zero, their energies agreed within 0.13 meV per atom in nine of ten, but about one magnetic run in fifty ended in another state."}, "notes": ["The hull is built from a list of measured and predicted phases of these elements, in the same method. Most of those were relaxed by a learned potential and then loosely by DFT, which in a few left the potential's cell as it was.", "The formation energy leaves out zero-point energy, which matters with so much hydrogen.", "The cohesive energy is relative to free atoms, and not to free molecules.", "An organic compound can lie far above the hull and still keep, since its bonds change only over high barriers.", "The groups are judged by their atoms' distances, and leave out bonds to metals.", "A label such as C1 counts that element's sites, in the structure's order.", "The formation energy is relative to graphite, H₂ molecules and O₂ molecules.", "In a crystal of molecules, the gap in r²SCAN+rVV10 was typically 35 to 45% narrower than by G₀W₀ in our tests."], "structure": {"cell": {"a": 5.396, "b": 6.184, "c": 10.686}, "sites": [["C", "4c", 0.0681, 0.25, 0.502], ["C", "4c", 0.1646, 0.25, 0.6333], ["C", "4c", 0.2599, 0.25, 0.4009], ["H", "4c", 0.277, 0.25, 0.2196], ["H", "4c", 0.3665, 0.25, 0.6355], ["H", "8d", 0.0947, 0.107, 0.6818], ["H", "8d", 0.1206, 0.6081, 0.9159], ["O", "4c", 0.1468, 0.25, 0.283], ["O", "4c", 0.3469, 0.25, 0.0224]], "relaxed_in": "r²SCAN+rVV10", "before_relaxation": {"source": "a measured one from the Crystallography Open Database", "space_group": "Pnma", "cell": {"a": 5.465, "b": 6.41, "c": 10.984}, "sites": [["C", "4c", 0.0765, 0.25, 0.498], ["C", "4c", 0.1643, 0.25, 0.6273], ["C", "4c", 0.271, 0.25, 0.4023], ["H", "4c", 0.265, 0.25, 0.237], ["H", "4c", 0.331, 0.25, 0.632], ["H", "8d", 0.109, 0.138, 0.6655], ["H", "8d", 0.134, 0.634, 0.9165], ["O", "4c", 0.1661, 0.25, 0.2858], ["O", "4c", 0.3601, 0.25, 0.0285]]}}, "values": {"formation_energy_eV_per_atom": -0.463, "energy_above_hull_meV_per_atom": 177, "cohesive_energy_eV_per_atom": 4.36, "band_gap_eV": 4.27, "gap_is_direct": false, "least_direct_gap_eV": 4.3, "density_g_per_cm3": 1.38, "volume_Å3_per_atom": 8.1, "magnetic_order": "none", "covalent_groups_of_non_metals_per_formula_unit": {"C3H6O2": 1}, "dimensions_of_bonding": 0, "is_polar": false, "nearest_neighbours_Å": {"H–O": 0.98, "C–H": 1.09, "C–O": 1.22}, "neighbours": {"C1": "1 O at 1.22 Å and 2 C at 1.50 Å", "C2": "3 H at 1.09 Å and 1 C at 1.50 Å", "C3": "2 H at 1.10 Å (106° apart), 1 O at 1.40 Å and 1 C at 1.50 Å (O–C–C 110°)", "H1": "1 O at 0.98 Å, facing 1 O at 2.00 Å (O–H···O 137°)", "H2, H3 and H4": "1 C at 1.09 to 1.10 Å", "O1": "1 H at 0.98 Å and 1 C at 1.40 Å", "O2": "1 C at 1.22 Å"}, "lowest_mixture_of_other_formulas": [{"formula": "H2O", "space_group": "R-3", "share_of_atoms": 0.545, "formation_energy_eV_per_atom": -1.067, "structure_is_from": "the Materials Project"}, {"formula": "CH4", "space_group": "I-43m", "share_of_atoms": 0.227, "formation_energy_eV_per_atom": -0.258, "structure_is_from": "the Materials Project"}, {"formula": "C", "share_of_atoms": 0.227}], "energy_above_that_mixture_meV_per_atom": 177}, "measured": ["Measured at 110 K: a = 5.465 Å, b = 6.410 Å and c = 10.984 Å (Sharma et al., Journal of the American Chemical Society, 2011; COD 4107211). The relaxed volume is 7.3% smaller. In the measured cell, the relaxed fractional coordinates put every atom but H within 0.11 Å of its measured place, and every H within 0.28 Å. A measured place of H is often rough, above all where it was found with X-rays, which hardly see H and put it too near the atom that it is bonded to.", "Measured: volume 8.74 Å³/atom (110 K, diffraction)."], "notes_on_the_results": {"notes": ["DFT reaches this structure both by itself and after a learned potential has taken the relaxation's first steps. No distortion of lower symmetry was looked for, except any that an order of spins or orbitals brings, so the crystal may be unstable against one.", "Its volume ends 7% smaller than in the measured structure from which it began. The calculation leaves out thermal and zero-point expansion.", "The strongest bonds, judged by their lengths, form separate C₃H₆O₂ groups, and the shortest contact between those is H–O at 2.00 Å. Between atoms other than H it is O–O at 2.79 Å.", "Another structure of this formula, a measured one (COD 5000204) in space group P2_1/c, made of separate C₃H₆O₂ molecules whose atoms are bonded differently, lies 87 meV per atom below the crystal. That structure has a formation energy of −0.550 eV per atom and 8.2 Å³ per atom, and is listed with 44 atoms in its primitive cell. On its own mesh of k-points, that structure's gap is 5.5 eV in r²SCAN+rVV10.", "The relaxed crystal is itself among the listed phases, and the Materials Project or the COD lists a sample in its space group.", "No moments survive from a start with parallel spins.", "The band gap is indirect, from the zone-boundary point k = (0, 0.5, 0.5) to a point near k = (0, 0.33, 0). The least direct gap lies at the zone-boundary point k = (0, 0.5, 0.5). Here k is in the reciprocal axes of the conventional cell."]}, "run_times": {"relaxation_and_ground_state": ["The learned potential PET-MAD, first guess at the structure, which DFT may not use (44 atoms): 13 s on 4 vCPUs (Intel Xeon).", "r²SCAN+rVV10 single point, 2 runs (44 atoms, spin-polarised): 5 s (36 k-points) and 8 s (24 k-points) on 16 vCPUs.", "r²SCAN+rVV10 relaxation, 4 runs (44 atoms): from 6 s (108 k-points, 2 steps) to 16 s (18 k-points, 11 steps) on 16 vCPUs, summing to 38 s.", "r²SCAN+rVV10 single point with band energies, 3 runs (44 atoms, 36 k-points): from 8 s (bands at 6 k-points) to 15 s (bands at 56 k-points) on 16 vCPUs (Intel Xeon), summing to 34 s.", "Together these used 24 vCPU-minutes."]}}